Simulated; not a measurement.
{"material": "amorphous SiO₂/largely crystalline HfO₂ with an oxide layer of 75% W and 25% Y", "family": "dipole layers between amorphous silica and largely crystalline hafnia", "design": {"dopant": "Y", "codopant": "W", "share": 75}, "added_cations_1e14_per_cm2": {"W": 5.44, "Y": 1.81}, "method": "Learned potentials made this structure. NEP89 quenched the two films, and PET-MAD relaxed them, and then, with every mass set to 25 u, melted the middle of the stack at 5000 K, held it at 3200 K for 4.5 ps, cooled it to 1400 K in 9 ps and then to 100 K, and relaxed it. r²SCAN at 500 eV (PAW, Γ point, dipole correction) then relaxed it for up to 12 steps, towards 0.12 eV/Å. Atoms tagged 0 stayed where the potentials put them, and those tagged 2 moved as one body. The undoped stacks' and crystalline oxides' values were calculated beforehand in the DFT code, with the same PAW files. A threshold shift is the vacuum step of a blank, which is the same stack with a layer of HfO₂, less this stack's.", "check_against_measurements": "This method missed its check: for six elements, differences between mean shifts were 0.32 V off, where 0.25 was allowed and predicting no change gives 0.44. That supports a large change's direction, and not its size. The other quantities are unchecked. No measured shift was compared for W. Measured with Y alone, in other stacks: −0.14 V for 0.1 nm of its oxide, and −0.22 V for 0.7 nm (Zheng et al., IEEE Transactions on Electron Devices, 2022).", "limits": "There is no silicon channel, gate metal or fixed charge, and the layer was put at the interface by hand. The potentials have no explicit long-range electrostatics. PET-MAD's energies favour large dipoles more than r²SCAN's do, so it probably exaggerates differences between layers. The slab's free faces can set its gap. The melt's height is fixed by an assumed volume for each oxide, which the added thickness mostly repeats.", "note": "This is one small glass. Its step scatters from glass to glass by 0.6 to 1.2 V, depending on the layer, so only the mean of many is a prediction. A state's shares are as the DFT code divides it among the atoms, and another division would give other shares.", "zero_of_the_shifts": "The blank only adds HfO₂ to HfO₂, which should shift nothing, yet its vacuum step lies 0.26 ± 0.05 V from that of the stack with no layer, for an unknown cause. So the zero of these shifts is unsure by about that much, and those from the blank were mostly more negative than the measured ones. This layer's mean shift is negative from the blank and positive from the stack with no layer, so the calculation doesn't show which way it moves a threshold.", "threshold_shift_of_all_cells_V": {"mean": -0.235, "standard_error": 0.076, "cells": 127, "mean_from_the_stack_with_no_layer": 0.027}, "r2SCAN": {"vacuum_step_hafnia_less_silica_eV": -1.956, "slab_gap_eV": 3.031, "highest_filled_state_shares": {"O": 0.94, "Si": 0.03, "Hf": 0.0, "W": 0.01, "Y": 0.02}, "lowest_empty_state_shares": {"O": 0.39, "Si": 0.0, "Hf": 0.05, "W": 0.56, "Y": 0.0}, "threshold_shift_V": 0.012, "largest_force_left_eV_per_angstrom": 0.109, "dopants": {"W": {"effective_coordination_number": 4.27, "oxygen_bond_angstrom": 1.817, "share_of_its_oxygens_on_Si": 0.17, "share_of_its_oxygens_on_Hf": 0.42}, "Y": {"effective_coordination_number": 4.88, "oxygen_bond_angstrom": 2.237, "share_of_its_oxygens_on_Si": 0.36, "share_of_its_oxygens_on_Hf": 0.18}}, "Si_O_Si_bridges": 44, "oxygens_on_one_Si": 8, "O_O_bonds": 0}, "structure_from_the_learned_potentials": {"cell_angstrom": [10.5, 10.5, 31.0], "elements": "O O O O O Si Si O Si Si Si Si O O O O O O Si O O O Si O Si Si O Si Si O O O O O O Si O O O O Si O O O O Si Si Si O O O Si Si Si O O O O O O O Si O O O Si O O Si Si O O Hf Hf O Hf Hf O Hf O O O O O Hf O O O O Hf O O Hf Hf Hf Hf Hf O Hf O O Hf Hf O O O O O O O O Hf O O Hf O Hf O O O O O Hf O O Hf O O O O O Hf O O O O Hf O Hf O O O Hf O O O W O O O O O O W O O W W Y O Y O O W O O O O O W O O O", "tags": "11100010101011010011110001001100010111001110101101010011110111000111000021212112221112111112212111112221211122222222222121111112212221112112122211111111111111111111111111111", "positions_angstrom": [[7.456, 0.727, 10.165], [1.229, 7.955, 9.927], [0.989, 7.127, 15.28], [3.056, 2.138, 5.575], [9.836, 2.84, 7.867], [6.588, 8.017, 8.824], [1.092, 7.027, 13.706], [6.633, 6.939, 7.62], [2.779, 8.237, 9.585], [5.746, 5.693, 7.132], [7.911, 4.205, 12.368], [9.728, 3.36, 6.313], [7.848, 7.734, 12.387], [5.522, 10.444, 17.943], [7.892, 8.933, 8.669], [2.722, 0.877, 11.423], [4.562, 0.267, 6.742], [6.863, 2.815, 7.807], [6.596, 6.895, 11.777], [0.292, 0.803, 12.554], [7.422, 2.711, 11.983], [6.373, 7.374, 10.261], [1.737, 2.535, 6.408], [1.404, 1.349, 7.484], [3.181, 6.99, 6.987], [0.491, 6.528, 10.103], [0.522, 5.616, 8.816], [4.098, 9.515, 7.608], [9.282, 8.072, 11.702], [4.065, 9.565, 13.044], [2.936, 9.624, 8.76], [5.341, 8.984, 8.498], [10.031, 4.957, 6.438], [9.252, 9.476, 10.859], [1.696, 6.51, 6.586], [1.213, 1.561, 11.507], [3.661, 8.219, 10.902], [2.584, 7.369, 13.145], [3.284, 7.019, 8.622], [5.412, 4.876, 8.493], [3.924, 0.587, 12.481], [0.588, 1.632, 9.987], [6.975, 5.32, 11.68], [1.871, 3.975, 7.177], [7.722, 4.592, 13.977], [6.883, 3.196, 6.213], [1.518, 9.409, 16.843], [0.61, 4.507, 12.22], [3.531, 8.483, 6.486], [1.383, 3.121, 12.034], [0.426, 2.668, 5.452], [3.877, 8.057, 12.483], [5.512, 3.273, 8.607], [0.095, 1.511, 8.44], [9.501, 6.895, 10.589], [9.497, 4.315, 12.054], [1.216, 5.598, 11.192], [1.33, 9.887, 15.353], [6.562, 4.777, 6.083], [5.409, 0.94, 11.906], [10.47, 7.91, 12.838], [8.539, 10.158, 9.531], [9.449, 0.382, 8.342], [4.343, 6.039, 6.407], [8.344, 2.953, 5.605], [6.512, 1.739, 11.036], [5.637, 2.734, 10.1], [5.259, 7.2, 12.656], [0.892, 5.282, 7.278], [4.426, 1.811, 6.365], [4.299, 2.592, 7.788], [5.72, 2.302, 5.517], [7.366, 1.756, 25.118], [0.372, 2.896, 21.353], [2.113, 0.612, 25.537], [0.266, 8.284, 21.464], [3.865, 1.762, 25.117], [5.771, 1.445, 21.572], [6.691, 9.758, 15.724], [2.11, 5.866, 25.545], [0.362, 3.015, 23.538], [9.113, 8.305, 25.486], [5.614, 9.114, 21.713], [2.073, 9.449, 21.866], [3.856, 2.68, 21.408], [5.617, 0.612, 25.54], [4.165, 6.354, 20.72], [3.763, 9.287, 19.858], [8.891, 2.282, 14.655], [7.426, 2.692, 21.355], [7.409, 4.128, 19.849], [0.36, 5.541, 23.73], [3.86, 7.016, 25.115], [8.93, 5.434, 20.268], [9.113, 9.673, 24.008], [3.641, 8.097, 21.427], [7.552, 8.218, 21.44], [5.597, 4.086, 21.806], [5.593, 5.157, 19.956], [9.266, 6.919, 21.581], [9.11, 5.864, 25.548], [0.362, 1.758, 25.118], [5.614, 9.677, 24.012], [8.076, 9.769, 14.457], [5.612, 5.868, 25.544], [2.007, 1.6, 21.606], [1.021, 2.013, 19.448], [2.208, 4.143, 21.839], [7.365, 0.29, 23.72], [5.612, 3.054, 25.492], [9.114, 3.05, 25.5], [2.112, 9.679, 24.008], [2.109, 8.307, 25.481], [0.362, 8.267, 23.528], [7.363, 7.013, 25.117], [0.362, 0.294, 23.722], [9.112, 4.423, 24.025], [7.372, 3.013, 23.539], [5.609, 8.308, 25.487], [1.816, 7.029, 21.02], [3.863, 8.268, 23.529], [9.416, 3.082, 18.168], [2.308, 5.337, 20.005], [5.366, 0.885, 15.555], [5.122, 6.216, 18.16], [5.518, 0.033, 20.051], [0.33, 4.632, 20.056], [7.367, 8.262, 23.53], [3.862, 5.54, 23.732], [5.137, 3.626, 14.494], [3.866, 0.294, 23.724], [5.613, 4.428, 24.022], [2.114, 3.053, 25.492], [0.306, 9.384, 19.848], [9.04, 4.221, 21.92], [7.611, 0.878, 16.625], [0.361, 7.015, 25.114], [6.976, 6.522, 20.549], [2.093, 0.19, 20.024], [9.111, 0.607, 25.538], [9.099, 9.433, 21.98], [7.365, 5.54, 23.731], [2.11, 4.426, 24.021], [3.864, 3.016, 23.535], [3.529, 1.495, 13.764], [5.326, 8.112, 16.083], [6.175, 1.604, 17.464], [3.876, 3.957, 19.803], [2.791, 8.389, 17.164], [6.643, 1.777, 19.225], [9.717, 4.687, 16.052], [9.181, 1.825, 21.156], [3.871, 1.241, 19.922], [4.126, 2.479, 15.227], [3.629, 6.0, 15.686], [7.104, 3.4, 16.692], [8.366, 3.723, 15.459], [9.088, 8.847, 18.42], [1.452, 5.209, 16.138], [9.272, 0.3, 18.402], [10.074, 0.286, 14.46], [0.058, 8.728, 17.313], [2.597, 3.333, 15.596], [4.11, 7.099, 16.932], [1.686, 0.12, 17.95], [0.253, 1.689, 16.277], [0.894, 5.332, 13.613], [2.326, 5.832, 18.076], [9.214, 7.133, 18.998], [10.378, 1.657, 17.997], [7.879, 8.738, 17.134], [4.67, 2.631, 17.134], [7.553, 9.312, 19.735]]}, "structure_after_r2SCAN": {"cell_angstrom": [10.5, 10.5, 31.0], "elements": "O O O O O Si Si O Si Si Si Si O O O O O O Si O O O Si O Si Si O Si Si O O O O O O Si O O O O Si O O O O Si Si Si O O O Si Si Si O O O O O O O Si O O O Si O O Si Si O O Hf Hf O Hf Hf O Hf O O O O O Hf O O O O Hf O O Hf Hf Hf Hf Hf O Hf O O Hf Hf O O O O O O O O Hf O O Hf O Hf O O O O O Hf O O Hf O O O O O Hf O O O O Hf O Hf O O O Hf O O O W O O O O O O W O O W W Y O Y O O W O O O O O W O O O", "tags": "11100010101011010011110001001100010111001110101101010011110111000111000021212112221112111112212111112221211122222222222121111112212221112112122211111111111111111111111111111", "positions_angstrom": [[7.476, 0.747, 10.157], [1.225, 7.964, 9.918], [1.06, 7.144, 15.283], [3.056, 2.138, 5.575], [9.836, 2.84, 7.867], [6.588, 8.017, 8.824], [1.107, 7.033, 13.704], [6.633, 6.939, 7.62], [2.776, 8.237, 9.58], [5.746, 5.693, 7.132], [7.933, 4.231, 12.356], [9.728, 3.36, 6.313], [7.856, 7.764, 12.395], [5.724, 10.523, 18.0], [7.892, 8.933, 8.669], [2.797, 0.969, 11.427], [4.562, 0.267, 6.742], [6.863, 2.815, 7.807], [6.599, 6.927, 11.789], [0.404, 0.763, 12.555], [7.432, 2.74, 11.984], [6.386, 7.384, 10.266], [1.737, 2.535, 6.408], [1.404, 1.349, 7.484], [3.181, 6.99, 6.987], [0.488, 6.538, 10.096], [0.522, 5.616, 8.816], [4.098, 9.515, 7.608], [9.293, 8.093, 11.711], [4.025, 9.594, 13.032], [2.936, 9.624, 8.76], [5.341, 8.984, 8.498], [10.031, 4.957, 6.438], [9.257, 9.487, 10.856], [1.696, 6.51, 6.586], [1.261, 1.581, 11.496], [3.658, 8.232, 10.894], [2.595, 7.363, 13.133], [3.284, 7.019, 8.622], [5.412, 4.876, 8.493], [3.977, 0.626, 12.491], [0.604, 1.636, 9.988], [6.971, 5.347, 11.714], [1.871, 3.975, 7.177], [7.835, 4.612, 13.974], [6.883, 3.196, 6.213], [1.732, 9.504, 16.902], [0.615, 4.531, 12.203], [3.531, 8.483, 6.486], [1.374, 3.136, 12.042], [0.426, 2.668, 5.452], [3.87, 8.083, 12.474], [5.512, 3.273, 8.607], [0.095, 1.511, 8.44], [9.505, 6.906, 10.604], [9.507, 4.338, 11.994], [1.234, 5.612, 11.176], [1.577, 9.962, 15.402], [6.562, 4.777, 6.083], [5.47, 0.923, 11.916], [10.482, 7.92, 12.848], [8.54, 10.16, 9.527], [9.449, 0.382, 8.342], [4.343, 6.039, 6.407], [8.344, 2.953, 5.605], [6.538, 1.754, 11.032], [5.64, 2.732, 10.102], [5.261, 7.242, 12.658], [0.892, 5.282, 7.278], [4.426, 1.811, 6.365], [4.299, 2.592, 7.788], [5.72, 2.302, 5.517], [7.561, 1.819, 25.167], [0.565, 2.985, 21.399], [2.308, 0.676, 25.587], [0.463, 8.374, 21.506], [4.06, 1.826, 25.167], [5.981, 1.534, 21.609], [6.912, 9.818, 15.752], [2.305, 5.929, 25.595], [0.558, 3.079, 23.588], [9.308, 8.369, 25.536], [5.814, 9.2, 21.759], [2.266, 9.531, 21.919], [4.055, 2.774, 21.452], [5.813, 0.675, 25.59], [4.364, 6.438, 20.781], [3.963, 9.374, 19.91], [9.125, 2.339, 14.667], [7.623, 2.792, 21.397], [7.61, 4.226, 19.89], [0.556, 5.604, 23.78], [4.056, 7.079, 25.164], [9.13, 5.532, 20.328], [9.309, 9.737, 24.058], [3.837, 8.184, 21.473], [7.749, 8.302, 21.493], [5.798, 4.176, 21.853], [5.794, 5.256, 19.998], [9.463, 7.002, 21.659], [9.306, 5.927, 25.597], [0.557, 1.822, 25.168], [5.809, 9.74, 24.062], [8.296, 9.81, 14.501], [5.808, 5.931, 25.594], [2.196, 1.687, 21.655], [1.234, 2.117, 19.49], [2.407, 4.228, 21.887], [7.56, 0.354, 23.769], [5.807, 3.118, 25.542], [9.309, 3.114, 25.55], [2.307, 9.743, 24.058], [2.305, 8.37, 25.53], [0.557, 8.33, 23.578], [7.559, 7.076, 25.167], [0.557, 0.357, 23.772], [9.308, 4.486, 24.075], [7.567, 3.077, 23.588], [5.804, 8.372, 25.536], [2.016, 7.133, 21.033], [4.059, 8.331, 23.578], [9.614, 3.169, 18.218], [2.503, 5.428, 20.046], [5.572, 0.965, 15.585], [5.309, 6.307, 18.198], [5.708, 0.125, 20.091], [0.527, 4.721, 20.119], [7.563, 8.326, 23.58], [4.057, 5.604, 23.781], [5.266, 3.701, 14.521], [4.061, 0.357, 23.774], [5.808, 4.492, 24.072], [2.31, 3.117, 25.542], [0.508, 9.504, 19.909], [9.227, 4.308, 21.969], [7.811, 0.935, 16.651], [0.556, 7.078, 25.164], [7.182, 6.614, 20.583], [2.294, 0.279, 20.074], [9.307, 0.67, 25.588], [9.296, 9.513, 22.024], [7.56, 5.603, 23.781], [2.305, 4.49, 24.071], [4.06, 3.079, 23.585], [3.676, 1.546, 13.795], [5.519, 8.19, 16.104], [6.377, 1.684, 17.488], [4.078, 4.048, 19.852], [2.974, 8.449, 17.221], [6.846, 1.888, 19.242], [9.884, 4.73, 16.047], [9.377, 1.916, 21.206], [4.073, 1.333, 19.982], [4.285, 2.53, 15.254], [3.793, 6.089, 15.719], [7.296, 3.426, 16.695], [8.541, 3.771, 15.442], [9.29, 8.954, 18.474], [1.626, 5.278, 16.174], [9.445, 0.393, 18.46], [10.287, 0.321, 14.507], [0.269, 8.842, 17.367], [2.768, 3.385, 15.666], [4.305, 7.184, 16.959], [1.914, 0.208, 18.01], [0.452, 1.738, 16.345], [0.887, 5.348, 13.599], [2.499, 5.891, 18.117], [9.469, 7.247, 19.081], [10.572, 1.744, 18.058], [8.091, 8.799, 17.18], [4.854, 2.685, 17.158], [7.772, 9.387, 19.782]]}, "run_times": ["melt and quench of 2 cells with the learned potential PET-MAD, 64 runs (173 atoms): 2,105 to 6,368 s each on 4 vCPUs (AMD EPYC, Intel Xeon).", "r²SCAN relaxation, 128 runs (173 atoms): 142 to 796 s each on 16 vCPUs (AMD EPYC, Intel Xeon).", "HSE06 single point, 4 runs (173 atoms): 520 to 941 s each on 16 vCPUs (AMD EPYC, Intel Xeon)."]}